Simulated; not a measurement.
{"material": "amorphous Co₇₈P₁₆Fe₆", "nominal_atomic_percent": {"Co": 78.0, "Fe": 6.0, "P": 16.0}, "how_its_cells_were_made": "The learned potential PET-OMat-S 1.0 cooled 4 melts of about 100 atoms (starting temperature 1600 to 1700 K) at 17 to 57 K/ps, with its pressure corrected to DFT's, to 45% of their starting temperature, and then to 300 K in a few ps. VASP, in r²SCAN at one k-point, with collinear spin from a ferromagnetic start, then relaxed each glass's atoms and volume at 0 K. So fast a quench leaves more disorder than a real glass has, and the composition may really crystallise or unmix.", "cell": "Number 3 of 4. One cell's values scatter about the glass's.", "atoms_in_the_cell": {"Co": 78, "Fe": 6, "P": 16}, "structure": {"method": "A learned potential's quench, relaxed in r²SCAN by VASP.", "cubic_cell_side_angstrom": 10.319, "positions_angstrom": {"Co": [[3.58, 10.15, 1.39], [8.85, 7.02, 4.18], [4.08, 2.5, 3.95], [2.62, 1.97, 7.41], [1.16, 9.52, 1.29], [3.89, 6.04, 1.67], [5.3, 6.95, 3.42], [1.05, 3.0, 0.72], [8.97, 3.9, 7.69], [9.64, 1.47, 1.88], [7.23, 8.85, 4.61], [4.01, 0.9, 9.48], [10.09, 7.47, 0.01], [1.66, 0.11, 5.76], [7.43, 2.33, 2.06], [8.9, 6.46, 1.76], [0.7, 8.67, 7.14], [4.15, 6.59, 5.82], [9.06, 9.44, 8.61], [7.61, 8.3, 0.6], [5.29, 3.92, 2.19], [7.85, 0.61, 10.29], [3.15, 4.3, 7.98], [6.6, 9.18, 8.88], [2.83, 4.17, 3.01], [10.14, 8.92, 4.8], [0.95, 4.29, 6.76], [4.89, 7.96, 0.68], [6.77, 3.62, 8.45], [8.77, 3.06, 4.02], [4.81, 4.59, 10.0], [9.22, 5.08, 5.62], [0.08, 0.89, 9.89], [3.47, 0.04, 3.83], [7.49, 2.02, 6.24], [2.11, 9.71, 9.05], [6.12, 6.7, 9.3], [1.69, 5.39, 9.39], [8.25, 5.44, 9.84], [5.13, 4.72, 4.5], [6.4, 2.74, 4.11], [6.71, 6.53, 5.32], [7.34, 5.0, 3.4], [10.0, 6.26, 8.0], [5.34, 9.25, 2.83], [0.63, 2.85, 8.55], [1.2, 5.47, 4.52], [8.52, 7.96, 6.58], [2.15, 7.95, 4.98], [5.72, 10.18, 0.47], [4.76, 8.78, 5.2], [0.6, 3.29, 3.12], [6.36, 6.11, 1.3], [9.36, 0.07, 6.3], [4.75, 0.03, 7.24], [2.31, 7.49, 0.55], [6.36, 1.27, 8.4], [7.04, 4.2, 5.86], [3.84, 6.67, 8.7], [1.9, 1.41, 2.54], [5.08, 2.74, 6.45], [1.85, 2.45, 4.86], [3.65, 2.43, 1.19], [8.1, 0.78, 4.28], [8.73, 1.44, 8.1], [7.08, 10.01, 6.67], [5.25, 5.15, 7.3], [5.32, 1.24, 2.45], [9.11, 4.03, 1.55], [3.21, 8.5, 7.09], [5.86, 2.27, 0.21], [3.12, 8.18, 2.67], [5.71, 0.63, 4.87], [0.06, 0.98, 4.11], [7.34, 10.29, 2.22], [0.97, 5.37, 1.59], [2.05, 6.36, 6.96], [9.21, 8.97, 2.66]], "Fe": [[8.65, 2.74, 10.0], [0.79, 7.39, 2.7], [7.55, 5.83, 7.44], [3.12, 4.28, 5.63], [5.76, 7.81, 7.16], [10.0, 2.43, 6.01]], "P": [[4.31, 9.02, 9.08], [1.45, 9.6, 3.47], [3.65, 1.15, 5.69], [2.85, 4.41, 0.69], [9.45, 9.56, 0.57], [6.93, 4.13, 0.64], [9.68, 5.13, 3.35], [10.15, 4.55, 9.84], [0.15, 6.95, 5.84], [4.57, 2.78, 8.64], [0.72, 0.66, 7.75], [2.11, 1.09, 0.24], [3.17, 6.22, 3.83], [1.51, 7.53, 8.82], [7.26, 7.66, 2.7], [8.23, 7.46, 8.87]]}}, "density": {"method": "The volume that VASP's r²SCAN gave after the learned potential's quench.", "known_error": "Against 31 measured amorphous metals it was 3% high on average, and its root-mean-square error in a change was 9%.", "g_per_cm3": 8.2}}